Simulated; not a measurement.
{"formula": "HfCuGa5", "space_group": "P4/mmm", "property": "relaxed structure and formation energy", "method": {"name": "r²SCAN", "program": "dft", "known_error": "On alloys and other crystals with few anions or none in our tests, it missed measured formation enthalpies by 0.05 eV per atom and volumes by 1.5% on average. Its competing phases and elements may have used any of our builds. Put on one zero, their energies agreed within 0.13 meV per atom in nine of ten, but about one magnetic run in fifty ended in another state."}, "notes": ["A learned potential took the relaxation's first steps, and DFT finished it. No distortion of lower symmetry was looked for, except any that an order of spins or orbitals brings, so the crystal may be unstable against one.", "The values with spin–orbit coupling rest on a further run, with no atom moved. All the others leave it out.", "The hull is built from a list of measured and predicted phases of these elements, in the same method. Most of those were relaxed by a learned potential and then loosely by DFT, which in a few left the potential's cell as it was.", "In our tests the cohesive energies of 22 transition metals missed by 0.4 eV per atom on average, and a compound carries its elements' errors in proportion.", "The states at the Fermi level are averaged over about 0.1 eV.", "A label such as Ga1 counts that element's sites, in the structure's order.", "The formation energy is relative to hcp Hf, fcc Cu and α-Ga.", "Our list of phases has no other structure of this formula, so none was compared."], "structure": {"cell": {"a": 4.195, "c": 6.582}, "sites": [["Hf", "1a", 0, 0, 0], ["Cu", "1b", 0, 0, 0.5], ["Ga", "1c", 0.5, 0.5, 0], ["Ga", "4i", 0, 0.5, 0.2968]], "relaxed_in": "r²SCAN", "before_relaxation": {"source": "a calculated one from the Alexandria database", "space_group": "P4/mmm", "cell": {"a": 4.251, "c": 6.649}, "sites": [["Hf", "1a", 0, 0, 0], ["Cu", "1b", 0, 0, 0.5], ["Ga", "1c", 0.5, 0.5, 0], ["Ga", "4i", 0, 0.5, 0.2962]]}}, "values": {"formation_energy_eV_per_atom": -0.194, "energy_above_hull_meV_per_atom": 84, "cohesive_energy_eV_per_atom": 3.69, "band_gap_eV": 0.0, "states_at_fermi_level_per_eV_per_atom": 0.3, "unenhanced_sommerfeld_coefficient_mJ_per_K2_per_mol_of_atoms": 0.72, "density_g_per_cm3": 8.47, "volume_Å3_per_atom": 16.54, "magnetic_order": "none", "formation_energy_with_spin_orbit_eV_per_atom": -0.193, "band_gap_with_spin_orbit_eV": 0.0, "states_at_fermi_level_with_spin_orbit_per_eV_per_atom": 0.31, "dimensions_of_bonding": 3, "is_polar": false, "nearest_neighbours_Å": {"Cu–Ga": 2.49, "Ga–Ga": 2.68, "Hf–Ga": 2.87}, "neighbours": {"Hf": "12 Ga (8 at 2.87 and 4 at 2.97 Å) and 2 Cu at 3.29 Å", "Cu": "8 Ga at 2.49 Å and 2 Hf at 3.29 Å", "Ga1": "8 Ga at 2.87 Å and 4 Hf at 2.97 Å [cuboctahedron]", "Ga2": "2 Cu at 2.49 Å, 7 Ga (1 at 2.68, 2 at 2.87 and 4 at 2.97 Å) and 2 Hf at 2.87 Å"}, "lowest_mixture_of_other_formulas": [{"formula": "HfGa3", "space_group": "I4/mmm", "share_of_atoms": 0.571, "formation_energy_eV_per_atom": -0.412, "structure_is_from": "the Materials Project"}, {"formula": "CuGa2", "space_group": "Fm-3m", "share_of_atoms": 0.429, "formation_energy_eV_per_atom": -0.099, "structure_is_by_analogy": true}], "energy_above_that_mixture_meV_per_atom": 84}, "notes_on_the_results": {"notes": ["The CuGa₂ in the mixture lies 21 meV per atom below a measured form, which is in space group P4/mmm (COD 1524302).", "No lower state came from starting with parallel or opposed spins."]}, "run_times": {"relaxation_and_ground_state": ["The learned potential PET-MAD, first guess at the structure, which DFT may not use (7 atoms): 16 s on 4 vCPUs (AMD EPYC).", "r²SCAN single point, 10 runs: from 8 s (7 atoms, 294 k-points, light settings) to 41 s (14 atoms, 144 k-points, spin-polarised, light settings) on 4 vCPUs (Intel Xeon), summing to 3.6 min.", "r²SCAN relaxation (7 atoms, 384 k-points, 6 steps): 30 s on 4 vCPUs (Intel Xeon).", "r²SCAN relaxation (7 atoms, 720 k-points, 5 steps): 7 s on 16 vCPUs (Intel Xeon).", "r²SCAN single point with band energies (7 atoms, 384 k-points, bands at 186 k-points): 27 s on 4 vCPUs (Intel Xeon).", "r²SCAN single point with density of states (7 atoms, 245 k-points, 1,960-point k-mesh for the density of states): 15 s on 4 vCPUs (Intel Xeon).", "r²SCAN+SOC single point with density of states (7 atoms, 245 k-points, 1,960-point k-mesh for the density of states): 31 s on 16 vCPUs (Intel Xeon).", "Together these used 30 vCPU-minutes."]}}